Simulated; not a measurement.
{"formula": "Nb2MoPd", "space_group": "P4/mmm", "property": "orbital make-up of the electronic states", "method": {"name": "r²SCAN, with Löwdin's projections of the states", "program": "our DFT code", "known_error": "In our tests on 61 crystals, our DFT code and VASP agreed within 0.05 eV on a centre and 1 point on a share nine times in ten, but another choice of orbitals often changes a share by 10 to 60% of itself, and typically moves a centre by 0.1 eV, or by 0.3 for an early metal's d and 0.7 for a metal's p."}, "notes": ["Our DFT code projects the states on free atoms' orbitals, made orthogonal by Löwdin's method, and our own script averages over energy, so counts and shares are approximate.", "A shell's centre is the mean energy of the middle 80% of its filled states, over all its element's atoms, and its marks are the means around their 10% and 90% points. Its count includes its share of the bonds, so a formally empty shell has one too.", "Energies are from the Fermi level, and states are counted down to −12 eV, or −17 for Nb 4d and Mo 4d. A shell may have gaps between its marks, so its centre is a mean and needn't be a level. Weight in a distant band can pull a mark far out, and the centre too.", "Densities of states are of both spins, and are converged to about 5%, except beside narrow peaks and in dips. Those at the Fermi level are averaged over about 0.1 eV, so beside a steep edge they take in its tail.", "The rest of the states lies in shells that aren't named, such as most elements' outer s, or in no orbital, as between the atoms. Most metals' empty p shells aren't projected on, so their neighbours' counts and shares take in part of that weight."], "structure": {"cell": {"a": 3.255, "c": 6.292}, "sites": [["Nb", "2g", 0, 0, 0.2376], ["Mo", "1c", 0.5, 0.5, 0], ["Pd", "1d", 0.5, 0.5, 0.5]], "relaxed_in": "r²SCAN", "starting_structure": "a calculated one from the Alexandria database"}, "values": {"filled_shells": {"Nb 4d": {"electrons_per_atom": 4.1, "centre_eV": -2.56, "lower_mark_eV": -4.7, "upper_mark_eV": -0.5}, "Mo 4d": {"electrons_per_atom": 5.3, "centre_eV": -2.48, "lower_mark_eV": -4.4, "upper_mark_eV": -1.0}, "Pd 4d": {"electrons_per_atom": 9.1, "centre_eV": -3.88, "lower_mark_eV": -5.0, "upper_mark_eV": -1.8}}, "states_at_the_fermi_level_per_eV_per_atom": 0.89, "mean_states_per_eV_per_atom_in_ranges_from_the_fermi_level": {"−1.5 to 0 eV": 0.73, "−0.3 to 0 eV": 0.86, "0 to 0.3 eV": 0.93, "0 to 1.5 eV": 0.86}, "shares_at_the_fermi_level_percent": {"Nb 4d": 64, "Pd 4d": 13, "Mo 4d": 10, "the rest": 13}, "states_at_the_fermi_level_per_eV_per_atom_of_its_element": {"Nb 4d": 1.15, "Mo 4d": 0.36, "Pd 4d": 0.46}}, "ground_state": {"method": "r²SCAN", "program": "our DFT code", "energy_above_hull_meV_per_atom": 85, "magnetic_order": "none"}, "notes_on_the_results": {"notes": ["Within 1.5 eV of the Fermi level the density of states, per eV and atom and averaged over about 0.1 eV, is highest (1.18) at the lower end of that range. Within 1.5 eV of the Fermi level it is lowest (0.47) at −0.60 eV."]}, "run_times": {"this_property": ["Our DFT code, r²SCAN single point with density of states (4 atoms, 726 k-points, 4,400-point k-mesh for the density of states): 29 s on 4 vCPUs (AMD EPYC)."]}}